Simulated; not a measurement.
{"formula": "Cu3PSe2S2", "space_group": "Pmn2_1", "property": "point defect", "of": {"defect": "N on S's site"}, "method": {"name": "HSE06 supercell at one k-point, with the atoms held where r²SCAN left them after a search in PBEsol, and corrected for its size", "program": "VASP 6.6.1, with our DFT code for the band gap and the permittivities, and pydefect 0.10.1 for the correction"}, "notes": ["Charges from +1 to −1 were calculated, in a supercell of 64 atoms whose images lie 11.6 Å apart. There, at one mean-value k-point, away from Γ, VASP relaxed eight defect structures with PBEsol, and then, with r²SCAN, the best at each charge that the defect held. A relaxation stops, often at its first step in the second functional, once it is predicted to gain under 4 meV more in the first or 8 meV in the second, and that gain is counted. One that runs out of steps may have up to 50 meV left. The size correction (after Kumagai and Oba) uses a static permittivity of 11.4 to 11.8 by axis.", "Only the nearest neighbours are listed, so longer bonds may be left out.", "A shallow level's depth isn't the hybrid's own, since the model takes its mass and permittivity from the study in r²SCAN.", "The remaining notes are on the crystal's structure and ground state.", "r²SCAN puts Cu's and Ag's filled d levels too high, so such a compound's gap is typically 0.6 to 1.1 eV too narrow, and can close."], "caution": "Some of these results are doubtful; see the notes after them.", "structure": {"cell": {"a": 7.371, "b": 6.509, "c": 6.238}, "sites": [["Cu", "2a", 0, 0.1721, 0], ["Cu", "4b", 0.2476, 0.3406, 0.4621], ["P", "2a", 0, 0.8188, 0.492], ["Se", "2a", 0, 0.1435, 0.6127], ["Se", "2a", 0, 0.8241, 0.1311], ["S", "4b", 0.2348, 0.6623, 0.6016]], "relaxed_in": "r²SCAN", "starting_structure": "a calculated one from the Materials Project"}, "values": {"host_band_gap_eV": 1.57, "stable_charges": [0, -1], "transition_levels": [{"charges": "0/-1", "above_valence_band_eV": 0.06, "below_conduction_band_eV": 1.51, "kind": "shallow acceptor"}]}, "ground_state": {"method": "r²SCAN", "program": "our DFT code", "energy_above_hull_meV_per_atom": 19, "magnetic_order": "none"}, "notes_on_the_results": {"notes": ["VASP then ran HSE06 on two of the defect's structures and on the perfect cell, with the atoms held. Those are the states that were stable in r²SCAN or might become so, and the hybrid hasn't tested any other charge. The valence-band top is the perfect cell's highest level, moved by r²SCAN's step from its k-point to the true top, and the gap of 1.6 eV is HSE06's by our DFT code.", "As the Fermi level rises through the gap, the defect's charge goes from 0 to −1. (0/−1) is shallow: no deeper state of its hole was found, and a hydrogen-like model with a calculated band mass of 0.61 free-electron masses binds it by roughly 0.061 eV. No positive state was found to be stable in the gap.", "Counting from the valence-band top, the study from r²SCAN's energies, in the same gap, has (0/−1) shallow, about 0.061 eV from the valence-band top by a hydrogen-like model.", "At a charge of −1, it has 1 P at 1.59 Å and 3 Cu at 1.97 to 2.02 Å, where S had 1 P at 2.12 Å and 3 Cu at 2.25 to 2.32 Å, and lies 0.3 Å off the site.", "In HSE06 some of the charge is in a band at a charge of 0, so that state is left out.", "At a charge of −1, HSE06 leaves a force of 0.7 eV/Å, net of any in the perfect cell, on an atom, so that state might gain up to some tenths of an eV by relaxing.", "These further numbers aren't settled. A state at a charge of 0 isn't counted, since some of the charge is in a band. If it is counted, then by HSE06's own states, at 0 and −1, (0/−1) lies 0.05 eV above the valence-band top. The energy of so spread a hole depends on the cell. At its one k-point, the perfect crystal's highest filled level lies 0.15 eV below the valence-band top, and the hole gains up to 0.11 eV by exchange with itself."], "on_the_method": {"known_error": "Only two deep acceptors' levels were checked, which were 0.06 and 0.13 eV deeper than measured."}}, "run_times": {"this_property": ["Our DFT code, r²SCAN single point (16 atoms, 36 k-points): 16 s on 4 vCPUs (Intel Xeon Platinum 8488C).", "Our DFT code, HSE06 single point with band energies (16 atoms, 54 k-points, bands at 3 k-points): 4.8 min on 16 vCPUs (Intel Xeon).", "Our DFT code, r²SCAN single point with band energies (16 atoms, 64 k-points, bands at 4 k-points): 5 s on 16 vCPUs (AMD EPYC).", "Our DFT code, r²SCAN DFPT Γ-point phonons, permittivity and Born charges with their ground state (16 atoms, 96 k-points, 504-point k-mesh for the density and further k-points of its own for the field's response): 4.5 min on 16 vCPUs (AMD EPYC).", "pydefect, finite-size charge corrections, 8 runs: 2 to 3 s each on 4 vCPUs, summing to 19 s.", "Its runs, timed or not, include those on the perfect crystal, and the semilocal search for the defect's structures."]}}